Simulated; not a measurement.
{"formula": "TbNi4Si", "space_group": "Cmmm", "property": "shifts of the vibrations at Γ with pressure", "method": {"name": "harmonic modes at Γ, from force constants by perturbation theory in r²SCAN, in cells with 2% less and more volume, with the shape and atoms relaxed", "program": "Our DFT code, with our own scripts for the modes and their slopes", "known_error": "In our only test on a metal, Sb, the slope was nearly twice the measured one, while in 14 insulators without moments, half of 62 measured slopes, all under 10 cm⁻¹ per GPa, were met within 0.4."}, "notes": ["A Grüneisen parameter is −d ln ν/d ln V, and a slope is that times the frequency over the bulk modulus, both at zero pressure and 0 K.", "In our tests, two codes' Grüneisen parameters differed by up to 0.15 for lines above 170 cm⁻¹, and mostly by up to 0.4 for those from 90 to 150, and none under 90 was compared. For a line near 90 cm⁻¹ that pressure softens fast, they were −5.9 and −4.4.", "In our tests on 20 non-magnetic metals in r²SCAN, 1.5 times the k-points along each axis changed the highest line's Grüneisen parameter by 3% or less in 18, and by 10 and 14% in the other two.", "The k-points can move a metal's low modes far: in our tests a denser mesh raised one by half in one metal, and made a large imaginary one real in another.", "Our tests of these vibrations against measurement had no crystal with a partly filled 4f shell in the core.", "The remaining notes are on the crystal's structure and ground state.", "Tb is calculated as trivalent, with its 4f electrons held in the core, so their moment and levels are left out. Its PAW file is pslibrary's, regenerated with an added f projector that was set by agreement with VASP."], "caution": "Some of these results are doubtful; see the notes after them.", "values": {"highest_mode_slope_cm-1_per_GPa": 3.4, "highest_mode_gruneisen_parameter": 1.46, "least_gruneisen_parameter_of_modes_from_50_cm-1": 1.04, "modes": [{"frequency_cm-1": 93, "symmetry": "B1u", "allowed_in": "infrared", "gruneisen_parameter": 1.8, "slope_cm-1_per_GPa": 1.0, "kinetic_energy_and_motion": "Tb 62%, Ni 35%"}, {"frequency_cm-1": 124, "symmetry": "B2u", "allowed_in": "infrared", "gruneisen_parameter": 2.2, "slope_cm-1_per_GPa": 1.6, "kinetic_energy_and_motion": "Tb 51%, Ni 43%"}, {"frequency_cm-1": 132, "symmetry": "B3u", "allowed_in": "infrared", "gruneisen_parameter": 1.6, "slope_cm-1_per_GPa": 1.2, "kinetic_energy_and_motion": "Ni 61%, Tb 39%"}, {"frequency_cm-1": 154, "symmetry": "B1g", "allowed_in": "Raman", "gruneisen_parameter": 2.4, "slope_cm-1_per_GPa": 2.2, "kinetic_energy_and_motion": "Ni 100%"}, {"frequency_cm-1": 163, "symmetry": "B2u", "allowed_in": "infrared", "gruneisen_parameter": 2.1, "slope_cm-1_per_GPa": 2.0, "kinetic_energy_and_motion": "Ni 87%"}, {"frequency_cm-1": 164, "symmetry": "B3u", "allowed_in": "infrared", "gruneisen_parameter": 1.5, "slope_cm-1_per_GPa": 1.4, "kinetic_energy_and_motion": "Ni 79%, Tb 21%"}, {"frequency_cm-1": 211, "symmetry": "Ag", "allowed_in": "Raman", "gruneisen_parameter": 1.43, "slope_cm-1_per_GPa": 1.8, "kinetic_energy_and_motion": "Ni 100%"}, {"frequency_cm-1": 218, "symmetry": "B3u", "allowed_in": "infrared", "gruneisen_parameter": 1.04, "slope_cm-1_per_GPa": 1.4, "kinetic_energy_and_motion": "Ni 54%, Si 46%"}, {"frequency_cm-1": 223, "symmetry": "Au", "allowed_in": "neither Raman nor infrared", "gruneisen_parameter": 1.88, "slope_cm-1_per_GPa": 2.5, "kinetic_energy_and_motion": "Ni 100%"}, {"frequency_cm-1": 238, "symmetry": "B2u", "allowed_in": "infrared", "gruneisen_parameter": 2.18, "slope_cm-1_per_GPa": 3.1, "kinetic_energy_and_motion": "Ni 84%"}, {"frequency_cm-1": 245, "symmetry": "B3g", "allowed_in": "Raman", "gruneisen_parameter": 1.94, "slope_cm-1_per_GPa": 2.8, "kinetic_energy_and_motion": "Ni 100%"}, {"frequency_cm-1": 257, "symmetry": "B1u", "allowed_in": "infrared", "gruneisen_parameter": 1.92, "slope_cm-1_per_GPa": 2.9, "kinetic_energy_and_motion": "Ni 77%, Si 23%"}, {"frequency_cm-1": 281, "symmetry": "B3u", "allowed_in": "infrared", "gruneisen_parameter": 2.21, "slope_cm-1_per_GPa": 3.7, "kinetic_energy_and_motion": "Ni 50%, Si 47%; stretches Ni–Si"}, {"frequency_cm-1": 379, "symmetry": "B2u", "allowed_in": "infrared", "gruneisen_parameter": 2.33, "slope_cm-1_per_GPa": 5.3, "kinetic_energy_and_motion": "Si 69%, Ni 31%; stretches Ni–Si"}, {"frequency_cm-1": 385, "symmetry": "B1u", "allowed_in": "infrared", "gruneisen_parameter": 1.46, "slope_cm-1_per_GPa": 3.4, "kinetic_energy_and_motion": "Si 68%, Ni 32%; stretches Ni–Si"}], "bulk_modulus_GPa": 168, "percent_change_of_axes_for_1_percent_of_volume": {"a": 0.41, "b": 0.34, "c": 0.24}}, "structure": {"cell": {"a": 5.024, "b": 8.106, "c": 3.917}, "sites": [["Tb", "2a", 0, 0, 0], ["Ni", "4f", 0.25, 0.25, 0.5], ["Ni", "4i", 0, 0.3412, 0], ["Si", "2c", 0.5, 0, 0.5]], "relaxed_in": "r²SCAN", "starting_structure": "a calculated one from the Materials Project"}, "ground_state": {"method": "r²SCAN", "program": "our DFT code", "energy_above_hull_meV_per_atom": 0, "magnetic_order_without_4f_moments": "none"}, "notes_on_the_results": {"notes": ["If it's really a metal, free electrons largely hide the infrared lines.", "A separate calculation of its harmonic spectrum, by frozen waves, found no imaginary mode at its own wavevectors."]}, "run_times": {"this_property": ["Our DFT code, r²SCAN relaxation in a fixed cell, 6 runs (6 atoms, 1,080 k-points): from 9 s (1 step) to 19 s (3 steps) on 16 vCPUs, summing to 84 s.", "Our DFT code, r²SCAN DFPT Γ-point phonons with their ground state, 3 runs (6 atoms, 1,080 k-points): 10 to 12 min each on 16 vCPUs (Intel Xeon), summing to 34 min.", "Together these used 9.5 vCPU-hours."]}}